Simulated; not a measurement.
{"formula": "AgCrZrS4", "space_group": "P2/m", "property": "Bader charges", "method": {"name": "r²SCAN, with Bader's analysis of the density", "program": "our DFT code", "known_error": "In our tests on over 100 crystals, our DFT code's and VASP's mean charges of an element differed by 0.01 e in the median, and by about 0.3 e at most, in perchlorates, where our DFT code's match a calculation with all the electrons."}, "notes": ["A Bader charge is not an oxidation state: in a salt it's usually smaller, and in an alloy it also counts how the atoms share the space.", "Our own script averages the atoms' charges, and gives any maximum of the density on a bond between two like atoms of a non-metal or metalloid to those atoms.", "The remaining notes are on the crystal's structure and ground state.", "r²SCAN can choose the wrong magnetic order, or give one to a crystal that really has none."], "caution": "The crystal's structure or ground state is in some doubt; see the notes after the results.", "structure": {"cell": {"a": 6.176, "b": 3.613, "c": 6.457, "beta": 91.18}, "sites": [["Ag", "1a", 0, 0, 0], ["Cr", "1c", 0, 0, 0.5], ["Zr", "1h", 0.5, 0.5, 0.5], ["S", "2m", 0.319, 0, 0.2775], ["S", "2n", 0.1568, 0.5, 0.7141]], "relaxed_in": "r²SCAN", "starting_structure": "a calculated one from the Materials Project"}, "values": {"mean_charges_e": {"Ag": 0.57, "Cr": 1.4, "Zr": 2.19, "S": -1.04}, "mean_basin_volumes_Å3": {"Ag": 18.5, "Cr": 9.8, "Zr": 12.2, "S": 25.8}}, "ground_state": {"method": "r²SCAN", "program": "our DFT code", "energy_above_hull_meV_per_atom": 28, "magnetic_order": "antiferromagnetic"}, "notes_on_the_results": {"notes": ["The remaining notes are on the crystal's structure and ground state.", "Another structure of this formula, one from the Materials Project in space group Imma, lies 23 meV per atom below the crystal.", "Without a U, the gap in r²SCAN of a compound with moments on an open d shell can be several times too narrow."]}, "run_times": {"this_property": ["Our DFT code, r²SCAN single point with Bader charges (14 atoms, 120 k-points, spin-polarised): 21 s on 16 vCPUs (AMD EPYC)."]}}